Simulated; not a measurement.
{"material": "amorphous SiO₂/largely crystalline HfO₂ with an oxide layer of 75% Nb and 25% La", "family": "dipole layers between amorphous silica and largely crystalline hafnia", "design": {"dopant": "Nb", "codopant": "La", "share": 25}, "added_cations_1e14_per_cm2": {"La": 1.81, "Nb": 5.44}, "method": "Learned potentials made this structure. NEP89 quenched the two films, and PET-MAD relaxed them, and then, with every mass set to 25 u, melted the middle of the stack at 5000 K, held it at 3200 K for 4.5 ps, cooled it to 1400 K in 9 ps and then to 100 K, and relaxed it. r²SCAN at 500 eV (PAW, Γ point, dipole correction) then relaxed it for up to 12 steps, towards 0.12 eV/Å. Atoms tagged 0 stayed where the potentials put them, and those tagged 2 moved as one body. The undoped stacks' and crystalline oxides' values were calculated beforehand in the DFT code, with the same PAW files. A threshold shift is the vacuum step of a blank, which is the same stack with a layer of HfO₂, less this stack's.", "check_against_measurements": "This method missed its check: for six elements, differences between mean shifts were 0.32 V off, where 0.25 was allowed and predicting no change gives 0.44. That supports a large change's direction, and not its size. The other quantities are unchecked. No measured shift was compared for Nb.", "limits": "There is no silicon channel, gate metal or fixed charge, and the layer was put at the interface by hand. The potentials have no explicit long-range electrostatics. PET-MAD's energies favour large dipoles more than r²SCAN's do, so it probably exaggerates differences between layers. The slab's free faces can set its gap. The melt's height is fixed by an assumed volume for each oxide, which the added thickness mostly repeats.", "note": "This is one small glass. Its step scatters from glass to glass by 0.6 to 1.2 V, depending on the layer, so only the mean of many is a prediction. A state's shares are as the DFT code divides it among the atoms, and another division would give other shares.", "zero_of_the_shifts": "The blank only adds HfO₂ to HfO₂, which should shift nothing, yet its vacuum step lies 0.26 ± 0.05 V from that of the stack with no layer, for an unknown cause. So the zero of these shifts is unsure by about that much, and those from the blank were mostly more negative than the measured ones. This layer's mean shift is negative from the blank and positive from the stack with no layer, so the calculation doesn't show which way it moves a threshold.", "threshold_shift_of_all_cells_V": {"mean": -0.256, "standard_error": 0.071, "cells": 127, "mean_from_the_stack_with_no_layer": 0.009}, "r2SCAN": {"vacuum_step_hafnia_less_silica_eV": -0.846, "slab_gap_eV": 3.308, "highest_filled_state_shares": {"O": 0.94, "Si": 0.0, "Hf": 0.04, "Nb": 0.02, "La": 0.0}, "lowest_empty_state_shares": {"O": 0.3, "Si": 0.01, "Hf": 0.01, "Nb": 0.66, "La": 0.02}, "threshold_shift_V": 0.299, "largest_force_left_eV_per_angstrom": 0.119, "dopants": {"La": {"effective_coordination_number": 4.24, "oxygen_bond_angstrom": 2.353, "share_of_its_oxygens_on_Si": 0.3, "share_of_its_oxygens_on_Hf": 0.6}, "Nb": {"effective_coordination_number": 4.47, "oxygen_bond_angstrom": 1.907, "share_of_its_oxygens_on_Si": 0.27, "share_of_its_oxygens_on_Hf": 0.54}}, "Si_O_Si_bridges": 42, "oxygens_on_one_Si": 12, "O_O_bonds": 0}, "structure_from_the_learned_potentials": {"cell_angstrom": [10.5, 10.5, 30.0], "elements": "O O Si Si O O O O O Si O O O Si Si Si O O Si O Si O O Si O Si O Si O O O O O O O Si Si O Si O Si Si Si O O O Si Si O Si O O O O Si O O Si O O O O O O Si O O O O O Si O Hf O O O O Hf Hf Hf O O O O O Hf O Hf O Hf O O O O Hf Hf O O Hf O O O Hf Hf Hf O O O O Hf O O Hf O O Hf Hf O O O O O O O O Hf O Hf O O O O Hf O O O Hf Hf O Hf O O Hf O Nb O O O Nb O Nb O O O O O O O Nb La O O O Nb O O O La Nb O", "tags": "01011100010100111110101100111011011000000010000101000001101110110101001122121222111121212111222212121112122211222112112212211112111212212221121211111111111111111111111111", "positions_angstrom": [[4.548, 9.423, 6.415], [9.927, 3.674, 9.347], [1.286, 8.733, 9.024], [0.555, 2.606, 9.811], [9.214, 0.599, 13.015], [3.466, 0.492, 10.66], [8.358, 1.677, 8.585], [8.595, 7.397, 7.878], [8.01, 4.345, 7.69], [4.877, 6.377, 10.38], [7.079, 8.586, 5.925], [10.279, 1.626, 10.817], [4.397, 6.359, 8.802], [4.321, 5.8, 7.305], [1.411, 0.225, 15.696], [10.476, 1.361, 12.387], [8.756, 8.758, 10.15], [8.679, 4.682, 12.199], [10.167, 4.482, 12.835], [0.946, 1.65, 8.567], [9.314, 7.46, 9.348], [2.76, 8.645, 8.336], [5.9, 1.144, 9.83], [4.464, 3.04, 12.519], [8.089, 6.135, 5.699], [7.242, 4.876, 6.346], [2.15, 6.935, 14.082], [4.304, 1.661, 9.909], [1.486, 9.355, 14.839], [6.336, 0.711, 5.443], [5.266, 7.87, 10.829], [3.457, 5.69, 11.009], [6.229, 2.314, 7.482], [7.338, 5.516, 14.646], [1.784, 4.017, 15.95], [0.662, 1.818, 6.956], [0.393, 9.435, 6.349], [3.767, 2.085, 8.417], [6.037, 2.273, 5.885], [2.039, 2.406, 6.38], [8.977, 3.139, 8.154], [6.831, 1.205, 8.483], [2.377, 10.158, 11.583], [0.237, 0.528, 6.05], [6.647, 10.227, 7.862], [4.456, 2.57, 5.744], [3.451, 2.866, 7.0], [2.704, 8.49, 14.184], [1.895, 8.942, 5.907], [2.303, 4.634, 11.402], [9.952, 2.892, 6.871], [6.951, 3.549, 5.373], [3.434, 4.455, 7.282], [9.718, 8.455, 5.756], [8.378, 7.651, 6.291], [4.41, 2.953, 10.896], [1.847, 3.434, 10.386], [3.227, 8.516, 6.762], [4.039, 8.519, 15.073], [0.882, 5.202, 11.965], [1.421, 0.634, 12.473], [3.613, 6.975, 6.435], [5.659, 3.819, 13.17], [6.249, 5.486, 10.812], [6.135, 9.835, 6.365], [8.727, 6.184, 10.166], [0.512, 7.299, 9.2], [3.003, 9.122, 12.675], [0.296, 9.447, 7.962], [5.799, 5.492, 6.739], [7.761, 5.834, 11.415], [1.461, 9.407, 10.476], [1.438, 0.125, 23.097], [5.272, 8.88, 22.618], [3.568, 7.729, 17.629], [0.069, 0.129, 24.57], [0.928, 8.823, 19.059], [9.275, 1.875, 24.197], [1.437, 7.125, 23.096], [9.275, 8.874, 24.2], [9.719, 3.378, 17.327], [4.063, 5.434, 15.293], [3.405, 9.224, 19.952], [9.251, 7.543, 15.178], [5.318, 7.128, 24.576], [2.413, 7.378, 19.334], [8.129, 0.125, 24.626], [5.326, 5.298, 20.541], [2.549, 1.875, 22.813], [10.345, 3.142, 15.544], [1.036, 1.876, 18.955], [10.411, 4.886, 14.373], [0.07, 7.128, 24.57], [8.129, 3.626, 24.624], [4.022, 8.874, 24.201], [6.686, 7.126, 23.102], [4.04, 6.837, 20.369], [0.022, 5.381, 22.613], [6.699, 3.656, 14.957], [7.797, 1.876, 22.814], [1.854, 10.488, 17.21], [9.151, 0.415, 20.046], [8.074, 3.837, 18.412], [1.437, 3.626, 23.096], [2.167, 0.148, 19.155], [8.129, 7.124, 24.627], [5.318, 0.127, 24.575], [7.798, 5.376, 22.813], [0.1, 2.875, 13.025], [5.413, 1.981, 20.362], [7.8, 8.875, 22.814], [5.318, 3.627, 24.576], [4.021, 5.375, 24.202], [9.238, 3.638, 20.212], [1.187, 3.696, 20.967], [4.022, 1.874, 24.203], [5.297, 8.761, 20.273], [9.187, 7.114, 20.768], [0.023, 8.88, 22.614], [5.271, 5.38, 22.619], [1.202, 7.118, 21.008], [0.069, 3.627, 24.568], [2.877, 3.626, 24.624], [3.731, 1.4, 19.386], [8.098, 0.217, 16.628], [7.616, 0.142, 18.582], [6.791, 5.252, 19.192], [6.687, 0.124, 23.103], [6.245, 0.089, 20.87], [6.409, 3.586, 21.104], [6.994, 2.048, 18.99], [2.877, 0.125, 24.625], [0.016, 5.396, 20.408], [0.022, 1.88, 22.611], [2.551, 8.876, 22.81], [1.071, 0.137, 20.966], [9.274, 5.375, 24.198], [6.686, 3.626, 23.102], [5.271, 1.881, 22.618], [10.38, 2.034, 20.548], [8.465, 8.78, 19.016], [2.876, 7.125, 24.623], [10.092, 9.014, 20.487], [2.55, 5.376, 22.812], [7.67, 7.352, 14.56], [7.631, 7.122, 12.443], [6.489, 1.36, 14.548], [6.464, 7.843, 16.034], [5.018, 8.626, 16.883], [3.002, 3.972, 12.835], [2.54, 5.145, 14.598], [4.26, 3.843, 19.785], [4.277, 1.552, 13.105], [7.479, 9.443, 13.958], [1.488, 5.584, 18.953], [2.546, 1.266, 15.137], [6.586, 7.161, 20.994], [6.941, 3.895, 16.859], [7.813, 6.96, 19.344], [2.509, 3.533, 18.385], [4.845, 0.018, 16.339], [5.766, 9.883, 18.472], [8.506, 2.668, 14.81], [4.44, 1.292, 15.059], [4.733, 2.913, 15.744], [9.142, 5.748, 18.673], [0.006, 1.046, 15.451], [7.006, 9.214, 11.427], [8.165, 0.554, 14.756], [6.074, 7.62, 18.641]]}, "structure_after_r2SCAN": {"cell_angstrom": [10.5, 10.5, 30.0], "elements": "O O Si Si O O O O O Si O O O Si Si Si O O Si O Si O O Si O Si O Si O O O O O O O Si Si O Si O Si Si Si O O O Si Si O Si O O O O Si O O Si O O O O O O Si O O O O O Si O Hf O O O O Hf Hf Hf O O O O O Hf O Hf O Hf O O O O Hf Hf O O Hf O O O Hf Hf Hf O O O O Hf O O Hf O O Hf Hf O O O O O O O O Hf O Hf O O O O Hf O O O Hf Hf O Hf O O Hf O Nb O O O Nb O Nb O O O O O O O Nb La O O O Nb O O O La Nb O", "tags": "01011100010100111110101100111011011000000010000101000001101110110101001122121222111121212111222212121112122211222112112212211112111212212221121211111111111111111111111111", "positions_angstrom": [[4.548, 9.423, 6.415], [9.928, 3.684, 9.337], [1.286, 8.733, 9.024], [0.554, 2.618, 9.798], [9.243, 0.59, 12.976], [3.464, 0.485, 10.617], [8.358, 1.677, 8.585], [8.595, 7.397, 7.878], [8.01, 4.345, 7.69], [4.876, 6.38, 10.374], [7.079, 8.586, 5.925], [10.269, 1.64, 10.794], [4.397, 6.359, 8.802], [4.321, 5.8, 7.305], [1.416, 0.224, 15.591], [10.493, 1.374, 12.359], [8.775, 8.761, 10.132], [8.666, 4.656, 12.15], [10.15, 4.486, 12.796], [0.946, 1.65, 8.567], [9.32, 7.458, 9.343], [2.76, 8.645, 8.336], [5.902, 1.148, 9.825], [4.46, 3.051, 12.456], [8.089, 6.135, 5.699], [7.242, 4.876, 6.346], [2.109, 6.913, 14.009], [4.306, 1.66, 9.894], [1.447, 9.332, 14.761], [6.336, 0.711, 5.443], [5.246, 7.869, 10.834], [3.453, 5.699, 11.002], [6.229, 2.314, 7.482], [7.346, 5.509, 14.58], [1.764, 3.978, 15.87], [0.662, 1.818, 6.956], [0.393, 9.435, 6.349], [3.767, 2.085, 8.417], [6.037, 2.273, 5.885], [2.039, 2.406, 6.38], [8.977, 3.139, 8.154], [6.831, 1.205, 8.483], [2.375, 10.168, 11.55], [0.237, 0.528, 6.05], [6.647, 10.227, 7.862], [4.456, 2.57, 5.744], [3.451, 2.866, 7.0], [2.67, 8.463, 14.116], [1.895, 8.942, 5.907], [2.294, 4.644, 11.376], [9.952, 2.892, 6.871], [6.951, 3.549, 5.373], [3.434, 4.455, 7.282], [9.718, 8.455, 5.756], [8.378, 7.651, 6.291], [4.405, 2.98, 10.832], [1.844, 3.441, 10.365], [3.227, 8.516, 6.762], [4.021, 8.497, 14.971], [0.872, 5.206, 11.937], [1.446, 0.67, 12.433], [3.613, 6.975, 6.435], [5.656, 3.852, 13.074], [6.251, 5.492, 10.77], [6.135, 9.835, 6.365], [8.735, 6.178, 10.145], [0.512, 7.299, 9.2], [2.979, 9.102, 12.614], [0.296, 9.447, 7.962], [5.799, 5.492, 6.739], [7.759, 5.827, 11.382], [1.432, 9.433, 10.459], [1.287, 0.163, 22.966], [5.122, 8.917, 22.486], [3.45, 7.76, 17.506], [-0.081, 0.166, 24.438], [0.807, 8.865, 18.913], [9.124, 1.912, 24.066], [1.287, 7.163, 22.964], [9.124, 8.911, 24.068], [9.64, 3.415, 17.248], [4.045, 5.438, 15.211], [3.278, 9.247, 19.848], [9.232, 7.528, 15.198], [5.167, 7.166, 24.445], [2.294, 7.414, 19.194], [7.979, 0.162, 24.494], [5.21, 5.343, 20.403], [2.399, 1.913, 22.682], [10.311, 3.158, 15.49], [0.89, 1.864, 18.823], [10.356, 4.903, 14.331], [-0.08, 7.165, 24.439], [7.979, 3.663, 24.493], [3.872, 8.911, 24.07], [6.536, 7.163, 22.971], [3.904, 6.863, 20.248], [-0.128, 5.418, 22.481], [6.689, 3.653, 14.855], [7.647, 1.913, 22.682], [1.881, 10.505, 17.1], [9.02, 0.426, 19.946], [7.962, 3.863, 18.314], [1.287, 3.663, 22.965], [2.059, 0.173, 19.051], [7.978, 7.162, 24.495], [5.168, 0.164, 24.443], [7.648, 5.414, 22.682], [0.107, 2.888, 12.995], [5.308, 2.026, 20.231], [7.65, 8.912, 22.682], [5.168, 3.664, 24.445], [3.871, 5.412, 24.071], [9.116, 3.662, 20.102], [1.063, 3.719, 20.822], [3.872, 1.911, 24.072], [5.163, 8.796, 20.174], [9.037, 7.126, 20.66], [-0.127, 8.917, 22.482], [5.121, 5.417, 22.487], [1.041, 7.188, 20.864], [-0.081, 3.664, 24.437], [2.727, 3.664, 24.493], [3.593, 1.447, 19.317], [8.064, 0.262, 16.556], [7.511, 0.161, 18.489], [6.693, 5.291, 19.065], [6.536, 0.162, 22.971], [6.122, 0.132, 20.754], [6.285, 3.632, 20.974], [6.898, 2.07, 18.872], [2.727, 0.162, 24.493], [-0.106, 5.423, 20.275], [-0.128, 1.918, 22.48], [2.4, 8.913, 22.678], [0.939, 0.161, 20.845], [9.123, 5.412, 24.067], [6.536, 3.663, 22.971], [5.121, 1.918, 22.487], [10.244, 2.045, 20.422], [8.367, 8.792, 18.874], [2.726, 7.162, 24.492], [9.99, 9.017, 20.357], [2.399, 5.413, 22.68], [7.671, 7.348, 14.537], [7.642, 7.107, 12.41], [6.487, 1.343, 14.414], [6.449, 7.856, 15.975], [4.964, 8.608, 16.811], [2.996, 3.958, 12.789], [2.521, 5.132, 14.536], [4.21, 3.886, 19.579], [4.296, 1.549, 12.998], [7.498, 9.423, 13.906], [1.376, 5.62, 18.841], [2.56, 1.224, 14.992], [6.456, 7.197, 20.861], [6.852, 3.909, 16.75], [7.704, 6.99, 19.225], [2.375, 3.542, 18.322], [4.85, -0.01, 16.235], [5.668, 9.899, 18.394], [8.49, 2.659, 14.727], [4.452, 1.265, 14.953], [4.719, 2.9, 15.606], [9.042, 5.786, 18.554], [0.017, 1.065, 15.392], [7.02, 9.197, 11.425], [8.16, 0.553, 14.688], [5.925, 7.629, 18.526]]}, "run_times": ["melt and quench of 2 cells with the learned potential PET-MAD, 64 runs (170 atoms): 2,543 to 5,488 s each on 4 vCPUs (AMD EPYC, Intel Xeon).", "r²SCAN relaxation, 128 runs (170 atoms): 110 to 845 s each on 16 vCPUs (AMD EPYC, Intel Xeon).", "HSE06 single point, 4 runs (170 atoms): 463 to 545 s each on 16 vCPUs (AMD EPYC)."]}